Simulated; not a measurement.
{"formula": "Sc3CF3", "space_group": "R-3", "property": "plasma frequency and Fermi velocity", "method": {"name": "r²SCAN+rVV10", "program": "The DFT code and BoltzTraP2 26.3.1", "known_error": "In our tests on 28 metals, its plasma frequencies missed the measured ones by 13% in the median and were mostly too high, most of all in the magnets Fe and FeSn, at 1.7 and 2.6 times the measured."}, "notes": ["BoltzTraP2 interpolated the bands from 604 irreducible k-points. The sums over the Fermi surface are at 300 K, without spin–orbit coupling. The plasma frequency is Drude's, unscreened. All electrons are taken to have one mean free path λ, which isn't calculated. Correlations that make electrons heavier are left out."], "values": {"plasma_frequency_eV": 1.97, "rms_fermi_velocity_1e5_m_per_s": 2.0, "resistivity_times_mean_free_path_1e-16_ohm_m2": 27.6, "lowest_plasma_frequency_eV": 0.73, "highest_plasma_frequency_eV": 2.36, "resistivity_times_mean_free_path_along_best_axis_1e-16_ohm_m2": 19.6, "resistivity_times_mean_free_path_along_worst_axis_1e-16_ohm_m2": 149}, "structure": {"cell": {"a": 5.717, "c": 19.362}, "sites": [["Sc", "18f", 0.0008, 0.3546, 0.4332], ["C", "6c", 0, 0, 0.1668], ["F", "18f", 0.0051, 0.3167, 0.6215]], "relaxed_in": "r²SCAN+rVV10", "starting_structure": "a calculated one from the Alexandria database"}, "ground_state": {"method": "r²SCAN+rVV10", "program": "dft", "energy_above_hull_meV_per_atom": 40, "magnetic_order": "none"}, "notes_on_the_results": {"notes": ["The plasma frequency is 2.36 eV in the ab plane and 0.73 along c, with a root mean square of 1.97. On their own k-mesh, these sums have 0.49 states per eV and atom at the Fermi level.", "The resistivity times λ is 19.6 × 10⁻¹⁶ Ω m² in the ab plane and 149 along c, with a harmonic mean of 27.6."]}, "run_times": {"this_property": ["r²SCAN+rVV10 single point with band energies, 5 runs (14 atoms, 245 k-points): from 7 s (bands at 78 k-points) to 23 s (bands at 320 k-points) on 16 vCPUs (AMD EPYC), summing to 83 s.", "BoltzTraP2, band interpolation and Boltzmann transport, 3 runs (14 atoms, 3 bands): from 3 s (78 irreducible k-points) to 3 s (604 irreducible k-points) on 4 vCPUs (AMD EPYC), summing to 9 s.", "Together these used 23 vCPU-minutes."]}}